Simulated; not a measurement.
{"material": "amorphous SiO₂/largely crystalline HfO₂ with an oxide layer of 75% Zr and 25% Sc", "family": "dipole layers between amorphous silica and largely crystalline hafnia", "design": {"dopant": "Zr", "codopant": "Sc", "share": 25}, "added_cations_1e14_per_cm2": {"Sc": 1.81, "Zr": 5.44}, "method": "Learned potentials made this structure. NEP89 quenched the two films, and PET-MAD relaxed them, and then, with every mass set to 25 u, melted the middle of the stack at 5000 K, held it at 3200 K for 4.5 ps, cooled it to 1400 K in 9 ps and then to 100 K, and relaxed it. r²SCAN at 500 eV (PAW, Γ point, dipole correction) then relaxed it for up to 12 steps, towards 0.12 eV/Å. Atoms tagged 0 stayed where the potentials put them, and those tagged 2 moved as one body. The undoped stacks' and crystalline oxides' values were calculated beforehand in the DFT code, with the same PAW files. A threshold shift is the vacuum step of a blank, which is the same stack with a layer of HfO₂, less this stack's.", "check_against_measurements": "This method missed its check: for six elements, differences between mean shifts were 0.32 V off, where 0.25 was allowed and predicting no change gives 0.44. That supports a large change's direction, and not its size. The other quantities are unchecked. Measured with Sc alone, in other stacks: −0.05 V for a whole film of its oxide, with fixed charge taken out (Adachi et al., ECS Transactions 11(4), 157, 2007). No measured shift was compared for Zr.", "limits": "There is no silicon channel, gate metal or fixed charge, and the layer was put at the interface by hand. The potentials have no explicit long-range electrostatics. PET-MAD's energies favour large dipoles more than r²SCAN's do, so it probably exaggerates differences between layers. The slab's free faces can set its gap. The melt's height is fixed by an assumed volume for each oxide, which the added thickness mostly repeats.", "note": "This is one small glass. Its step scatters from glass to glass by 0.6 to 1.2 V, depending on the layer, so only the mean of many is a prediction. A state's shares are as the DFT code divides it among the atoms, and another division would give other shares.", "zero_of_the_shifts": "The blank only adds HfO₂ to HfO₂, which should shift nothing, yet its vacuum step lies 0.26 ± 0.05 V from that of the stack with no layer, for an unknown cause. So the zero of these shifts is unsure by about that much, and those from the blank were mostly more negative than the measured ones. This layer's mean shift is negative from the blank and positive from the stack with no layer, so the calculation doesn't show which way it moves a threshold.", "threshold_shift_of_all_cells_V": {"mean": -0.095, "standard_error": 0.066, "cells": 127, "mean_from_the_stack_with_no_layer": 0.167}, "r2SCAN": {"vacuum_step_hafnia_less_silica_eV": -1.808, "slab_gap_eV": 4.031, "highest_filled_state_shares": {"O": 0.95, "Si": 0.01, "Hf": 0.0, "Sc": 0.0, "Zr": 0.03}, "lowest_empty_state_shares": {"O": 0.39, "Si": 0.0, "Hf": 0.6, "Sc": 0.0, "Zr": 0.01}, "threshold_shift_V": -0.033, "largest_force_left_eV_per_angstrom": 0.115, "dopants": {"Sc": {"effective_coordination_number": 4.81, "oxygen_bond_angstrom": 2.08, "share_of_its_oxygens_on_Si": 0.4, "share_of_its_oxygens_on_Hf": 0.3}, "Zr": {"effective_coordination_number": 5.05, "oxygen_bond_angstrom": 2.072, "share_of_its_oxygens_on_Si": 0.37, "share_of_its_oxygens_on_Hf": 0.44}}, "Si_O_Si_bridges": 41, "oxygens_on_one_Si": 14, "O_O_bonds": 0}, "structure_from_the_learned_potentials": {"cell_angstrom": [10.5, 10.5, 29.0], "elements": "O Si O Si O O Si Si O Si O Si O O O O Si O O O O Si Si O O O Si O O O O O Si O O O O Si O O O O Si O O Si Si Si O O O Si O O Si O O O O O O Si Si O O O O O Si Si Si Si O Hf O O Hf O O O Hf Hf O O O Hf O Hf O Hf O O Hf O O O O Hf O O O O O Hf Hf O O Hf Hf O O Hf Hf O Hf O O Hf O O O O O O O O Hf O Hf O Hf O O O O O O Hf O O O Hf Hf Hf O O O Sc O O Zr Zr Zr O O O O Zr O O Sc Zr O O O O Zr", "tags": "00111000011111000101011110011001010101110110101111110011011000000000001111222222211212111121222212111111212122222222212111122221112212121111211111111111111111111111111", "positions_angstrom": [[10.264, 2.8, 5.388], [2.263, 7.018, 6.932], [2.875, 4.49, 12.914], [7.001, 9.545, 11.863], [4.359, 7.832, 10.384], [3.798, 2.827, 8.177], [10.419, 5.594, 7.428], [8.931, 3.667, 5.896], [3.517, 6.931, 5.929], [5.603, 6.956, 10.999], [6.771, 1.631, 9.72], [3.533, 2.576, 9.763], [8.144, 5.311, 12.881], [4.187, 1.114, 9.917], [2.628, 7.058, 8.513], [5.298, 7.05, 7.753], [6.586, 6.3, 8.345], [8.209, 0.137, 11.399], [7.691, 7.498, 8.41], [8.998, 6.658, 10.691], [1.378, 5.684, 6.749], [2.479, 1.562, 14.574], [2.366, 6.427, 16.913], [9.203, 2.326, 9.846], [0.664, 0.276, 11.005], [4.754, 1.205, 6.236], [3.985, 2.627, 6.573], [5.769, 10.09, 10.989], [3.979, 1.21, 15.039], [5.816, 10.239, 8.206], [1.142, 0.468, 6.018], [7.335, 7.763, 19.947], [9.658, 3.0, 8.458], [2.059, 3.176, 14.782], [2.437, 2.69, 6.024], [2.272, 1.184, 12.978], [10.167, 6.987, 8.204], [9.208, 6.406, 12.316], [0.282, 2.648, 12.287], [7.097, 9.818, 13.471], [7.506, 3.908, 5.11], [1.724, 8.468, 10.507], [5.632, 0.485, 9.657], [3.308, 9.922, 7.328], [9.446, 0.146, 14.67], [5.055, 7.336, 6.166], [0.651, 9.557, 9.94], [9.092, 7.508, 9.318], [6.244, 5.952, 9.881], [7.762, 2.512, 12.121], [9.637, 8.961, 9.788], [3.625, 5.007, 11.574], [1.452, 8.335, 6.424], [1.031, 9.946, 8.424], [2.824, 7.374, 10.062], [2.074, 2.369, 10.431], [5.306, 8.948, 5.942], [2.585, 5.951, 10.784], [6.765, 7.933, 11.622], [5.923, 6.235, 5.3], [10.247, 4.506, 8.61], [1.723, 9.815, 7.003], [6.281, 4.722, 5.872], [6.855, 5.044, 7.361], [4.933, 3.802, 5.943], [8.547, 2.899, 7.279], [9.44, 5.187, 6.206], [0.447, 2.175, 7.873], [0.943, 2.064, 6.303], [4.836, 10.209, 6.9], [1.343, 1.596, 11.674], [8.01, 1.707, 10.759], [6.906, 2.243, 14.919], [0.535, 9.078, 18.032], [0.601, 6.306, 23.826], [0.596, 8.747, 23.888], [9.35, 2.359, 23.465], [2.346, 6.355, 21.868], [4.096, 6.304, 23.825], [2.347, 1.107, 21.884], [2.346, 7.601, 23.457], [4.252, 3.852, 18.43], [2.259, 2.99, 18.296], [9.347, 9.08, 22.075], [5.873, 5.165, 18.359], [5.849, 2.359, 23.465], [4.106, 10.427, 20.246], [5.97, 1.325, 19.689], [0.806, 5.149, 20.194], [2.367, 6.564, 19.858], [5.844, 6.359, 21.867], [3.949, 7.791, 20.008], [0.6, 4.942, 22.35], [2.347, 3.825, 22.068], [7.598, 8.747, 23.89], [0.598, 3.504, 23.884], [7.769, 2.512, 19.84], [9.347, 7.603, 23.458], [7.594, 10.465, 19.829], [4.074, 5.16, 20.278], [9.93, 0.341, 17.808], [4.166, 2.378, 19.828], [10.407, 8.21, 16.261], [9.132, 6.911, 19.883], [4.098, 10.194, 22.366], [0.527, 10.455, 20.22], [9.35, 6.355, 21.871], [0.566, 4.001, 18.569], [7.599, 10.195, 22.368], [5.849, 3.83, 22.071], [7.599, 1.062, 23.843], [2.348, 2.357, 23.466], [0.598, 10.194, 22.366], [9.351, 3.825, 22.066], [7.601, 4.941, 22.347], [0.601, 1.06, 23.842], [4.096, 8.746, 23.886], [9.407, 1.225, 19.654], [4.099, 1.06, 23.841], [1.377, 0.902, 15.592], [6.082, 2.634, 18.041], [9.307, 5.51, 18.416], [9.531, 2.894, 17.786], [5.849, 9.084, 22.078], [7.601, 3.504, 23.88], [5.848, 1.111, 21.884], [5.847, 7.602, 23.457], [5.544, 8.001, 18.082], [9.446, 6.305, 16.473], [7.383, 10.177, 16.297], [4.097, 4.941, 22.349], [2.347, 9.08, 22.075], [7.612, 5.25, 20.222], [9.348, 1.106, 21.885], [9.15, 8.419, 18.495], [7.596, 6.307, 23.821], [0.694, 7.696, 19.624], [2.268, 1.364, 19.747], [0.486, 2.484, 19.972], [7.843, 7.592, 16.277], [4.097, 3.502, 23.882], [7.625, 4.088, 18.447], [3.978, 9.272, 18.59], [5.72, 6.606, 19.747], [5.736, 4.669, 14.355], [4.314, 3.443, 16.452], [9.065, 7.743, 13.286], [8.069, 1.274, 13.618], [2.287, 10.416, 18.298], [4.169, 3.805, 10.614], [7.258, 9.09, 17.926], [7.691, 4.244, 14.524], [10.072, 1.461, 16.038], [0.195, 5.736, 12.424], [2.422, 7.934, 17.597], [9.882, 5.261, 14.901], [4.893, 5.935, 12.044], [0.548, 4.166, 13.548], [0.917, 5.688, 17.102], [3.079, 6.203, 15.517], [5.543, 1.593, 16.202], [3.892, 4.499, 14.795], [9.427, 2.792, 14.601], [7.856, 4.778, 16.467], [5.435, 0.13, 18.032], [3.101, 5.607, 18.127], [8.486, 8.879, 14.853]]}, "structure_after_r2SCAN": {"cell_angstrom": [10.5, 10.5, 29.0], "elements": "O Si O Si O O Si Si O Si O Si O O O O Si O O O O Si Si O O O Si O O O O O Si O O O O Si O O O O Si O O Si Si Si O O O Si O O Si O O O O O O Si Si O O O O O Si Si Si Si O Hf O O Hf O O O Hf Hf O O O Hf O Hf O Hf O O Hf O O O O Hf O O O O O Hf Hf O O Hf Hf O O Hf Hf O Hf O O Hf O O O O O O O O Hf O Hf O Hf O O O O O O Hf O O O Hf Hf Hf O O O Sc O O Zr Zr Zr O O O O Zr O O Sc Zr O O O O Zr", "tags": "00111000011111000101011110011001010101110110101111110011011000000000001111222222211212111121222212111111212122222222212111122221112212121111211111111111111111111111111", "positions_angstrom": [[10.264, 2.8, 5.388], [2.263, 7.018, 6.932], [2.832, 4.354, 12.832], [7.028, 9.439, 11.802], [4.342, 7.779, 10.408], [3.798, 2.827, 8.177], [10.419, 5.594, 7.428], [8.931, 3.667, 5.896], [3.517, 6.931, 5.929], [5.585, 6.877, 10.986], [6.732, 1.655, 9.801], [3.536, 2.522, 9.736], [8.037, 5.158, 12.702], [4.182, 1.061, 9.912], [2.628, 7.058, 8.513], [5.298, 7.05, 7.753], [6.586, 6.3, 8.345], [8.202, 0.118, 11.371], [7.691, 7.498, 8.41], [8.983, 6.509, 10.588], [1.378, 5.684, 6.749], [2.642, 1.164, 14.344], [2.361, 5.894, 16.694], [9.182, 2.334, 9.845], [0.6, 0.182, 10.942], [4.754, 1.205, 6.236], [3.985, 2.627, 6.573], [5.796, 10.022, 10.961], [4.156, 0.793, 14.728], [5.816, 10.239, 8.206], [1.142, 0.468, 6.018], [7.348, 7.195, 19.709], [9.658, 3.0, 8.458], [2.22, 2.767, 14.594], [2.437, 2.69, 6.024], [2.409, 0.923, 12.731], [10.167, 6.987, 8.204], [9.212, 6.14, 12.177], [0.33, 2.425, 12.23], [7.235, 9.582, 13.398], [7.506, 3.908, 5.11], [1.691, 8.393, 10.505], [5.639, 0.464, 9.665], [3.308, 9.922, 7.328], [9.591, -0.248, 14.591], [5.055, 7.336, 6.166], [0.628, 9.466, 9.902], [9.079, 7.456, 9.3], [6.21, 5.888, 9.854], [7.887, 2.45, 12.21], [9.606, 8.897, 9.803], [3.613, 4.938, 11.541], [1.452, 8.335, 6.424], [1.031, 9.946, 8.424], [2.815, 7.323, 10.064], [2.055, 2.287, 10.328], [5.306, 8.948, 5.942], [2.58, 5.884, 10.754], [6.783, 7.842, 11.534], [5.923, 6.235, 5.3], [10.247, 4.506, 8.61], [1.723, 9.815, 7.003], [6.281, 4.722, 5.872], [6.855, 5.044, 7.361], [4.933, 3.802, 5.943], [8.547, 2.899, 7.279], [9.44, 5.187, 6.206], [0.447, 2.175, 7.873], [0.943, 2.064, 6.303], [4.836, 10.209, 6.9], [1.397, 1.436, 11.551], [8.016, 1.716, 10.781], [7.073, 1.781, 14.765], [0.554, 8.568, 17.849], [0.623, 5.711, 23.572], [0.618, 8.153, 23.634], [9.372, 1.765, 23.211], [2.368, 5.76, 21.613], [4.118, 5.71, 23.57], [2.37, 0.513, 21.629], [2.368, 7.006, 23.202], [4.27, 3.289, 18.194], [2.27, 2.416, 18.03], [9.369, 8.485, 21.82], [5.883, 4.613, 18.097], [5.871, 1.765, 23.211], [4.127, 9.852, 20.008], [6.007, 0.763, 19.447], [0.819, 4.599, 19.96], [2.386, 6.025, 19.625], [5.866, 5.764, 21.613], [3.97, 7.226, 19.78], [0.622, 4.348, 22.095], [2.369, 3.231, 21.814], [7.62, 8.153, 23.635], [0.62, 2.91, 23.63], [7.804, 1.954, 19.58], [9.369, 7.009, 23.204], [7.624, 9.904, 19.627], [4.098, 4.586, 20.022], [10.024, -0.139, 17.588], [4.186, 1.801, 19.575], [10.385, 7.768, 16.05], [9.162, 6.367, 19.655], [4.12, 9.6, 22.111], [0.554, 9.874, 19.963], [9.372, 5.761, 21.616], [0.605, 3.469, 18.344], [7.621, 9.601, 22.114], [5.871, 3.236, 21.816], [7.621, 0.468, 23.588], [2.37, 1.763, 23.212], [0.62, 9.6, 22.112], [9.373, 3.231, 21.812], [7.623, 4.347, 22.093], [0.623, 0.466, 23.588], [4.118, 8.151, 23.632], [9.431, 0.681, 19.422], [4.121, 0.465, 23.587], [1.583, 0.434, 15.34], [6.117, 2.078, 17.812], [9.333, 4.986, 18.185], [9.569, 2.407, 17.567], [5.871, 8.489, 21.824], [7.623, 2.91, 23.626], [5.87, 0.517, 21.629], [5.869, 7.007, 23.202], [5.549, 7.426, 17.851], [9.4, 5.812, 16.27], [7.443, 9.721, 16.169], [4.119, 4.347, 22.095], [2.369, 8.486, 21.821], [7.624, 4.677, 19.962], [9.371, 0.512, 21.63], [9.176, 7.901, 18.299], [7.618, 5.713, 23.566], [0.708, 7.142, 19.421], [2.293, 0.808, 19.5], [0.516, 1.933, 19.736], [7.844, 7.137, 16.09], [4.119, 2.908, 23.628], [7.648, 3.546, 18.165], [4.007, 8.715, 18.36], [5.74, 6.035, 19.499], [5.788, 4.106, 14.014], [4.401, 2.951, 16.233], [9.179, 7.463, 13.152], [8.328, 0.925, 13.498], [2.326, 9.871, 18.058], [4.171, 3.73, 10.61], [7.261, 8.537, 17.722], [7.746, 3.816, 14.166], [10.312, 1.071, 15.873], [0.157, 5.381, 12.215], [2.41, 7.378, 17.412], [9.838, 4.913, 14.623], [4.869, 5.866, 12.041], [0.689, 3.933, 13.425], [0.902, 5.165, 16.801], [3.15, 5.745, 15.332], [5.709, 1.054, 15.946], [3.991, 4.045, 14.629], [9.609, 2.4, 14.524], [7.878, 4.289, 16.2], [5.474, -0.445, 17.82], [3.05, 5.021, 17.902], [8.615, 8.498, 14.762]]}, "run_times": ["melt and quench of 2 cells with the learned potential PET-MAD, 64 runs (167 atoms): 2,352 to 5,204 s each on 4 vCPUs (AMD EPYC, Intel Xeon).", "r²SCAN relaxation, 128 runs (167 atoms): 99 to 1,208 s each on 16 vCPUs (AMD EPYC, Intel Xeon).", "HSE06 single point, 4 runs (167 atoms): 460 to 646 s each on 16 vCPUs (AMD EPYC)."]}